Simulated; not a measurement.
{"formula": "La2SeS2", "space_group": "P-3m1", "property": "spin–orbit splittings at the band edges", "method": {"name": "r²SCAN with spin–orbit coupling", "program": "dft", "known_error": "In our tests on 11 semiconductors with no atom heavier than tellurium, r²SCAN's split-off energies were typically 5% under the measured ones (in Carrier and Wei, arXiv:cond-mat/0403409), while its gaps are usually too narrow, and its spin splittings have had only one test against measurement (Sakano et al., arXiv:1205.3005)."}, "notes": ["The bands, and so the gap, were made self-consistent with spin–orbit coupling, with no atom moved.", "The crystal has an inversion, which with time reversal keeps every level twofold, so no band's spins are split.", "The remaining notes are on the crystal's structure and ground state.", "The gap in r²SCAN+rVV10 is typically 20 to 30% too narrow, by our tests."], "caution": "The crystal's structure or ground state is in some doubt; see the notes after the results.", "values": {"r²SCAN_gap_without_the_coupling_eV": 2.47, "r²SCAN_gap_with_the_coupling_eV": 2.46, "valence_top_at": "Γ", "conduction_bottom_at": "K", "valence_spin_splitting_meV": 0, "valence_spin_splitting_coefficient_α_eV_Å": 0, "conduction_spin_splitting_meV": 0, "conduction_spin_splitting_coefficient_α_eV_Å": 0}, "structure": {"cell": {"a": 4.666, "c": 7.375}, "sites": [["La", "2d", "1/3", "2/3", 0.2494], ["Se", "1a", 0, 0, 0], ["S", "2d", "1/3", "2/3", 0.6429]], "relaxed_in": "r²SCAN+rVV10", "starting_structure": "a calculated one, made by putting other elements into a structure from the Materials Project or the Crystallography Open Database and relaxing it with the learned potential PET-OMat"}, "ground_state": {"method": "r²SCAN+rVV10", "program": "dft", "energy_above_hull_meV_per_atom": 34, "magnetic_order": "none"}, "notes_on_the_results": {"notes": ["Without the coupling, neither edge is a threefold level that lies clear of the other bands, so no split-off energy is given.", "The remaining notes are on the crystal's structure and ground state.", "The crystal lies 34 meV per atom above another structure of this formula, one from our own calculations in space group Pnma."]}, "run_times": {"this_property": ["r²SCAN single point, 2 runs (5 atoms): 6 s (75 k-points) and 9 s (320 k-points) on 4 vCPUs (AMD EPYC).", "r²SCAN single point with band energies, 2 runs (5 atoms, 75 k-points): 6 s (bands at 7 k-points) and 8 s (bands at 69 k-points) on 4 vCPUs (AMD EPYC).", "r²SCAN+SOC single point with band energies (5 atoms, 75 k-points, with a search for the band edges over many further k-points): 8 s on 16 vCPUs (AMD EPYC).", "Together these used 4.1 vCPU-minutes."]}}